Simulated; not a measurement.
{"formula": "La5InTe4", "space_group": "I4/m", "property": "band gap", "method": {"name": "HSE06, without phonons or spin–orbit coupling, but for the values that name the coupling", "program": "dft", "known_error": "In our tests HSE06 closed several narrow gaps, of up to 0.3 eV, and an optical one of 0.75 eV. A zero can also be false where the real crystal has a lower symmetry."}, "notes": ["The calculation keeps the crystal's symmetry, so it could miss a gap that needs orbitals or charges to order, or atoms to pair."], "structure": {"cell": {"a": 10.275, "c": 6.478}, "sites": [["La", "2a", 0, 0, 0], ["La", "8h", 0.2044, 0.401, 0], ["In", "2b", 0, 0, 0.5], ["Te", "8h", 0.0985, 0.6984, 0]], "relaxed_in": "r²SCAN+rVV10", "starting_structure": "a calculated one from the Alexandria database"}, "values": {"band_gap_eV": 0.0, "band_gap_with_spin_orbit_eV": 0.0}, "ground_state": {"method": "r²SCAN+rVV10", "program": "dft", "energy_above_hull_meV_per_atom": 0, "band_gap_eV": 0.0, "band_gap_with_spin_orbit_eV": 0.0, "magnetic_order": "none"}, "notes_on_the_results": {"notes": ["When HSE06 is made self-consistent with spin–orbit coupling, there is still no gap."]}, "run_times": {"this_property": ["HSE06 single point with band energies (10 atoms, 45 k-points, bands at 5 k-points): 27 s on 16 vCPUs (AMD EPYC).", "r²SCAN+SOC single point with band energies (10 atoms, 96 k-points, with a search for the band edges over many further k-points): 48 s on 16 vCPUs (AMD EPYC).", "HSE06+SOC single point with band energies (10 atoms, 45 k-points, bands at 3 k-points): 2.6 min on 32 vCPUs (AMD EPYC).", "r²SCAN single point, 2 runs (10 atoms): 10 s (32 k-points) and 39 s (256 k-points) on 4 vCPUs (AMD EPYC).", "r²SCAN single point with band energies (10 atoms, 160 k-points, bands at 107 k-points): 17 s on 16 vCPUs (AMD EPYC).", "Together these used 1.9 vCPU-hours."]}}